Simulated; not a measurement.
{"material": "amorphous SiO₂/largely crystalline HfO₂ with an oxide layer of 75% Al and 25% Sn", "family": "dipole layers between amorphous silica and largely crystalline hafnia", "design": {"dopant": "Sn", "codopant": "Al", "share": 75}, "added_cations_1e14_per_cm2": {"Al": 5.44, "Sn": 1.81}, "method": "Learned potentials made this structure. NEP89 quenched the two films, and PET-MAD relaxed them, and then, with every mass set to 25 u, melted the middle of the stack at 5000 K, held it at 3200 K for 4.5 ps, cooled it to 1400 K in 9 ps and then to 100 K, and relaxed it. r²SCAN at 500 eV (PAW, Γ point, dipole correction) then relaxed it for up to 12 steps, towards 0.12 eV/Å. Atoms tagged 0 stayed where the potentials put them, and those tagged 2 moved as one body. The undoped stacks' and crystalline oxides' values were calculated beforehand in the DFT code, with the same PAW files. A threshold shift is the vacuum step of a blank, which is the same stack with a layer of HfO₂, less this stack's.", "check_against_measurements": "This method missed its check: for six elements, differences between mean shifts were 0.32 V off, where 0.25 was allowed and predicting no change gives 0.44. That supports a large change's direction, and not its size. The other quantities are unchecked. Measured with Al alone, in other stacks: +40 mV for each 10¹⁴/cm² (Suarez-Segovia et al., IEEE Electron Device Letters), and +0.12 V for 0.56 nm of its oxide (Zheng et al., IEEE Transactions on Electron Devices, 2022). No measured shift was compared for Sn.", "limits": "There is no silicon channel, gate metal or fixed charge, and the layer was put at the interface by hand. The potentials have no explicit long-range electrostatics. PET-MAD's energies favour large dipoles more than r²SCAN's do, so it probably exaggerates differences between layers. The slab's free faces can set its gap. The melt's height is fixed by an assumed volume for each oxide, which the added thickness mostly repeats.", "note": "This is one small glass. Its step scatters from glass to glass by 0.6 to 1.2 V, depending on the layer, so only the mean of many is a prediction. A state's shares are as the DFT code divides it among the atoms, and another division would give other shares.", "zero_of_the_shifts": "The blank only adds HfO₂ to HfO₂, which should shift nothing, yet its vacuum step lies 0.26 ± 0.05 V from that of the stack with no layer, for an unknown cause. So the zero of these shifts is unsure by about that much, and those from the blank were mostly more negative than the measured ones. This layer's mean shift is negative from the blank and positive from the stack with no layer, so the calculation doesn't show which way it moves a threshold.", "threshold_shift_of_all_cells_V": {"mean": -0.05, "standard_error": 0.076, "cells": 117, "mean_from_the_stack_with_no_layer": 0.253}, "r2SCAN": {"vacuum_step_hafnia_less_silica_eV": 0.261, "slab_gap_eV": 3.241, "highest_filled_state_shares": {"O": 0.95, "Si": 0.0, "Hf": 0.04, "Al": 0.01, "Sn": 0.0}, "lowest_empty_state_shares": {"O": 0.67, "Si": 0.3, "Hf": 0.01, "Al": 0.01, "Sn": 0.02}, "threshold_shift_V": -1.884, "largest_force_left_eV_per_angstrom": 0.103, "dopants": {"Al": {"effective_coordination_number": 4.31, "oxygen_bond_angstrom": 1.797, "share_of_its_oxygens_on_Si": 0.16, "share_of_its_oxygens_on_Hf": 0.68}, "Sn": {"effective_coordination_number": 5.42, "oxygen_bond_angstrom": 2.051, "share_of_its_oxygens_on_Si": 0.17, "share_of_its_oxygens_on_Hf": 0.58}}, "Si_O_Si_bridges": 45, "oxygens_on_one_Si": 5, "O_O_bonds": 0}, "structure_from_the_learned_potentials": {"cell_angstrom": [10.5, 10.5, 29.0], "elements": "O Si O Si O O O Si Si Si Si O O O O O O O Si O O O O O O O O Si Si O O O Si Si Si Si O O O O O Si O Si Si O O Si O O O Si Si Si O O Si O O O O O O O O O O Si Si O O Si O O O O Hf O Hf O Hf O O O O O O O Hf O O O O Hf O Hf Hf Hf Hf Hf O O O O O O O O Hf Hf O O O O O O O O Hf Hf O O Hf O Hf O O Hf O Hf O Hf O O Hf O Hf O Hf Hf O Hf O O O Al O O O O Sn Al Al O O Al Sn Al O O O O Al O O", "tags": "111000110111011110001100110111010010110011110001111000000001000001000001122112111111121221121221221122221211112111222112122222222112112122121122111111111111111111111", "positions_angstrom": [[8.544, 4.91, 12.886], [3.377, 1.582, 12.364], [6.272, 2.78, 9.648], [8.991, 2.382, 6.569], [5.299, 9.043, 7.468], [9.316, 6.219, 5.483], [2.519, 0.246, 12.77], [8.798, 0.859, 11.723], [4.609, 7.704, 8.051], [2.002, 5.339, 11.528], [6.294, 2.404, 12.966], [1.623, 10.375, 10.41], [9.418, 9.768, 7.83], [10.39, 1.055, 12.078], [7.002, 5.367, 9.923], [5.037, 6.607, 12.183], [4.535, 5.015, 9.972], [3.86, 3.095, 8.356], [1.38, 1.75, 6.928], [6.755, 5.609, 5.475], [2.853, 5.207, 12.892], [4.746, 7.686, 9.66], [10.026, 8.776, 5.482], [5.055, 3.831, 6.216], [6.051, 3.752, 11.992], [8.541, 1.366, 10.205], [8.08, 2.36, 7.923], [4.3, 6.634, 10.782], [9.458, 5.688, 11.828], [9.078, 7.238, 12.133], [10.437, 7.407, 7.68], [7.677, 1.654, 12.56], [5.292, 5.45, 6.149], [2.692, 6.386, 6.5], [2.629, 0.859, 9.626], [8.342, 5.941, 9.109], [7.743, 6.964, 15.921], [9.446, 5.48, 10.184], [0.071, 2.704, 6.841], [8.96, 0.892, 5.864], [2.11, 4.36, 10.159], [1.138, 10.464, 11.972], [0.519, 5.399, 12.076], [9.668, 8.632, 11.655], [9.948, 10.167, 6.332], [8.339, 5.241, 7.668], [8.464, 3.611, 5.65], [7.373, 1.665, 9.156], [8.518, 9.76, 11.784], [0.502, 9.064, 12.472], [4.946, 1.506, 12.757], [4.161, 2.634, 6.834], [5.199, 0.071, 7.983], [8.218, 5.172, 6.049], [0.951, 0.298, 6.33], [2.693, 2.35, 6.162], [10.4, 7.28, 6.05], [2.547, 5.174, 7.593], [3.906, 0.121, 8.961], [10.229, 8.57, 10.123], [8.208, 7.57, 8.949], [5.4, 6.366, 7.516], [3.919, 6.022, 5.466], [6.625, 0.3, 8.69], [1.715, 1.569, 8.491], [3.27, 1.83, 10.756], [4.995, 1.237, 6.857], [9.597, 8.398, 8.68], [3.162, 4.442, 8.921], [3.12, 7.67, 7.394], [1.366, 6.71, 5.648], [6.058, 4.174, 10.428], [5.544, 9.838, 19.913], [1.837, 9.757, 23.53], [1.838, 6.26, 23.534], [4.659, 4.523, 14.577], [4.038, 4.73, 19.435], [1.835, 2.757, 23.531], [3.25, 1.316, 19.649], [4.644, 5.052, 17.454], [6.655, 6.156, 17.611], [0.179, 9.626, 19.93], [4.04, 2.46, 15.878], [5.565, 6.287, 19.772], [0.054, 4.349, 17.567], [4.242, 4.51, 21.521], [3.088, 9.826, 15.861], [9.492, 4.515, 21.52], [2.988, 8.008, 23.106], [2.521, 2.738, 13.041], [8.251, 10.364, 19.385], [9.495, 8.007, 21.521], [0.194, 6.195, 19.912], [2.984, 1.008, 23.103], [6.763, 1.01, 21.717], [9.957, 1.037, 19.225], [0.402, 9.758, 22.001], [5.653, 6.259, 22.005], [4.558, 8.169, 19.353], [7.482, 8.992, 16.1], [9.488, 1.014, 21.518], [1.517, 4.51, 21.716], [9.528, 9.762, 23.469], [9.526, 2.762, 23.47], [4.547, 7.658, 17.312], [9.53, 6.259, 23.476], [5.375, 2.663, 19.902], [6.534, 2.615, 14.553], [2.827, 1.013, 16.71], [8.721, 8.442, 19.438], [6.767, 4.511, 21.715], [8.086, 5.553, 18.782], [8.288, 2.487, 19.316], [4.323, 0.943, 18.087], [4.238, 1.009, 21.52], [7.089, 6.259, 23.534], [4.279, 9.76, 23.478], [6.492, 2.518, 17.172], [1.316, 7.767, 19.072], [8.234, 1.01, 23.102], [1.444, 2.36, 15.759], [4.279, 6.257, 23.474], [8.238, 8.008, 23.105], [1.522, 8.009, 21.715], [2.984, 4.507, 23.105], [7.086, 2.761, 23.532], [6.769, 8.008, 21.716], [5.649, 2.76, 22.004], [7.088, 9.758, 23.531], [6.603, 1.335, 18.853], [2.834, 3.187, 19.394], [5.65, 9.758, 22.006], [3.829, 7.044, 14.995], [0.224, 2.802, 19.938], [0.399, 2.76, 22.002], [7.119, 8.095, 18.187], [8.236, 4.51, 23.104], [1.513, 1.009, 21.714], [8.465, 5.181, 14.907], [0.401, 6.26, 22.005], [2.985, 6.418, 19.472], [7.92, 1.554, 15.917], [4.244, 8.015, 21.524], [4.276, 2.759, 23.473], [10.191, 5.913, 15.282], [3.442, 6.267, 16.656], [2.273, 5.01, 15.982], [9.632, 1.501, 17.229], [9.117, 3.273, 15.42], [1.81, 6.979, 17.254], [2.805, 3.591, 14.746], [4.296, 8.61, 15.729], [10.458, 2.889, 16.515], [5.832, 9.073, 15.166], [6.831, 4.783, 16.085], [0.748, 5.722, 16.6], [9.5, 4.342, 19.395], [5.558, 3.513, 15.94], [1.626, 0.969, 18.391], [2.83, 9.114, 19.303], [8.423, 10.37, 15.026], [9.994, 8.079, 18.066], [4.253, 5.974, 13.662], [2.684, 6.69, 10.85], [7.077, 0.164, 17.184]]}, "structure_after_r2SCAN": {"cell_angstrom": [10.5, 10.5, 29.0], "elements": "O Si O Si O O O Si Si Si Si O O O O O O O Si O O O O O O O O Si Si O O O Si Si Si Si O O O O O Si O Si Si O O Si O O O Si Si Si O O Si O O O O O O O O O O Si Si O O Si O O O O Hf O Hf O Hf O O O O O O O Hf O O O O Hf O Hf Hf Hf Hf Hf O O O O O O O O Hf Hf O O O O O O O O Hf Hf O O Hf O Hf O O Hf O Hf O Hf O O Hf O Hf O Hf Hf O Hf O O O Al O O O O Sn Al Al O O Al Sn Al O O O O Al O O", "tags": "111000110111011110001100110111010010110011110001111000000001000001000001122112111111121221121221221122221211112111222112122222222112112122121122111111111111111111111", "positions_angstrom": [[8.535, 4.956, 12.78], [3.45, 1.689, 12.338], [6.295, 2.78, 9.636], [8.991, 2.382, 6.569], [5.299, 9.043, 7.468], [9.316, 6.219, 5.483], [2.532, 0.414, 12.795], [8.823, 0.881, 11.716], [4.609, 7.704, 8.051], [2.047, 5.354, 11.52], [6.334, 2.491, 12.926], [1.657, 10.423, 10.446], [9.418, 9.768, 7.83], [10.405, 1.124, 12.073], [7.009, 5.374, 9.896], [5.109, 6.702, 12.08], [4.55, 5.035, 9.921], [3.86, 3.095, 8.356], [1.38, 1.75, 6.928], [6.755, 5.609, 5.475], [2.906, 5.4, 12.888], [4.762, 7.728, 9.639], [10.026, 8.776, 5.482], [5.055, 3.831, 6.216], [6.026, 3.812, 11.948], [8.58, 1.325, 10.168], [8.08, 2.36, 7.923], [4.309, 6.658, 10.731], [9.518, 5.698, 11.776], [9.211, 7.258, 12.106], [10.437, 7.407, 7.68], [7.681, 1.719, 12.463], [5.292, 5.45, 6.149], [2.692, 6.386, 6.5], [2.651, 0.885, 9.632], [8.342, 5.941, 9.109], [7.876, 7.233, 15.726], [9.492, 5.502, 10.133], [0.071, 2.704, 6.841], [8.96, 0.892, 5.864], [2.142, 4.342, 10.171], [1.171, 10.561, 12.004], [0.558, 5.335, 12.043], [9.754, 8.674, 11.65], [9.948, 10.167, 6.332], [8.339, 5.241, 7.668], [8.464, 3.611, 5.65], [7.389, 1.653, 9.16], [8.58, 9.776, 11.788], [0.572, 9.134, 12.47], [5.01, 1.553, 12.749], [4.161, 2.634, 6.834], [5.199, 0.071, 7.983], [8.218, 5.172, 6.049], [0.951, 0.298, 6.33], [2.693, 2.35, 6.162], [10.4, 7.28, 6.05], [2.547, 5.174, 7.593], [3.906, 0.121, 8.961], [10.269, 8.596, 10.099], [8.208, 7.57, 8.949], [5.4, 6.366, 7.516], [3.919, 6.022, 5.466], [6.625, 0.3, 8.69], [1.715, 1.569, 8.491], [3.343, 1.86, 10.718], [4.995, 1.237, 6.857], [9.597, 8.398, 8.68], [3.162, 4.442, 8.921], [3.12, 7.67, 7.394], [1.366, 6.71, 5.648], [6.064, 4.185, 10.39], [5.759, 10.16, 19.695], [2.049, 10.075, 23.312], [2.05, 6.577, 23.316], [4.822, 4.755, 14.473], [4.204, 5.041, 19.24], [2.047, 3.074, 23.312], [3.452, 1.639, 19.461], [4.813, 5.311, 17.253], [6.826, 6.448, 17.464], [0.393, 9.91, 19.709], [4.187, 2.71, 15.756], [5.766, 6.586, 19.542], [0.204, 4.658, 17.352], [4.454, 4.827, 21.303], [3.246, 10.071, 15.684], [9.704, 4.832, 21.301], [3.2, 8.325, 22.888], [2.694, 2.953, 12.919], [8.464, 10.653, 19.195], [9.707, 8.324, 21.303], [0.389, 6.526, 19.689], [3.196, 1.325, 22.885], [6.975, 1.327, 21.499], [10.17, 1.338, 19.038], [0.614, 10.075, 21.783], [5.865, 6.576, 21.787], [4.761, 8.491, 19.147], [7.636, 9.268, 15.916], [9.7, 1.331, 21.3], [1.729, 4.827, 21.498], [9.74, 10.079, 23.251], [9.738, 3.079, 23.252], [4.741, 7.931, 17.12], [9.742, 6.576, 23.258], [5.559, 2.947, 19.694], [6.642, 2.814, 14.464], [2.971, 1.249, 16.549], [8.924, 8.727, 19.23], [6.979, 4.828, 21.497], [8.304, 5.89, 18.6], [8.497, 2.796, 19.131], [4.468, 1.194, 17.892], [4.45, 1.326, 21.302], [7.301, 6.576, 23.315], [4.491, 10.078, 23.26], [6.655, 2.764, 17.041], [1.501, 8.101, 18.851], [8.446, 1.327, 22.884], [1.585, 2.62, 15.584], [4.491, 6.574, 23.256], [8.45, 8.326, 22.887], [1.734, 8.326, 21.496], [3.196, 4.824, 22.886], [7.298, 3.078, 23.314], [6.981, 8.325, 21.498], [5.861, 3.078, 21.786], [7.3, 10.075, 23.313], [6.811, 1.59, 18.71], [3.025, 3.501, 19.161], [5.862, 10.075, 21.787], [3.967, 7.317, 14.839], [0.44, 3.121, 19.717], [0.611, 3.077, 21.783], [7.305, 8.394, 17.996], [8.448, 4.827, 22.886], [1.725, 1.326, 21.496], [8.585, 5.43, 14.78], [0.613, 6.578, 21.787], [3.183, 6.737, 19.229], [8.082, 1.82, 15.785], [4.456, 8.332, 21.305], [4.488, 3.076, 23.255], [10.331, 6.166, 15.068], [3.596, 6.553, 16.511], [2.432, 5.291, 15.83], [9.81, 1.782, 17.052], [9.263, 3.533, 15.249], [1.969, 7.299, 17.031], [2.959, 3.839, 14.635], [4.469, 8.877, 15.545], [10.61, 3.179, 16.334], [5.995, 9.341, 14.956], [7.017, 5.017, 15.992], [0.901, 6.038, 16.389], [9.692, 4.64, 19.194], [5.701, 3.782, 15.867], [1.799, 1.267, 18.229], [3.041, 9.422, 19.07], [8.588, 10.653, 14.848], [10.173, 8.391, 17.829], [4.36, 6.178, 13.589], [2.694, 6.687, 10.759], [7.246, 0.416, 17.02]]}, "run_times": ["melt and quench of 2 cells with the learned potential PET-MAD, 64 runs (165 atoms): 2,051 to 6,573 s each on 4 vCPUs (AMD EPYC, Intel Xeon).", "r²SCAN relaxation, 127 runs (165 atoms): 98 to 1,062 s each on 16 vCPUs (AMD EPYC, Intel Xeon).", "HSE06 single point, 3 runs (165 atoms): 389 to 684 s each on 16 vCPUs (AMD EPYC)."]}